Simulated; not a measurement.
{"formula": "CdP2", "space_group": "Pna2_1", "property": "second-order optical susceptibility", "method": {"name": "r²SCAN perturbation theory to third order, for the electrons at low frequency with the ions held", "program": "The DFT code, with our own scripts for the figures over directions", "known_error": "In our tests on 17 crystals with gaps over 1.5 eV in r²SCAN, a main entry was typically 15% from the one measured with infrared light and at worst 3 times it, in NaNO₂, and small entries were far rougher."}, "notes": ["The response has local fields but no excitons, and keeps r²SCAN's own gap, which is about 1.7 eV on its k-mesh, though a mesh can miss the band edges.", "d is half of χ⁽²⁾, in Voigt's notation with x, y and z along a, b and c. Symmetry, and Kleinman's at low frequency, gives the entries that aren't listed, and all change sign in the inverted crystal.", "A powder's d is Kurtz and Perry's root mean square over orientations, which ignores phase matching. The largest d is a size, without its sign.", "A direction in square brackets is a lattice vector's.", "The remaining notes are on the crystal's structure and ground state.", "The gap in r²SCAN is typically 20 to 30% too narrow, by our tests."], "values": {"powder_d_pm_per_V": 22.0, "largest_d_with_pump_and_harmonic_polarised_alike_pm_per_V": 37.0, "light_polarised_for_that_d": "along [011]", "d_pm_per_V": {"d33": -26.6, "d32": -26.0, "d31": 12.6}, "refractive_indices_for_light_polarised": {"along a": 2.898, "along b": 2.962, "along c": 3.023}, "miller_ratio_pm_per_V": 0.047}, "measured": ["Measured on CdP2 (P43212): refractive index 3.422 (single crystal, at 632.8 nm, in the basal plane, 293 K).", "Measured on CdP2 (P43212): refractive index 3.281 (single crystal, at 632.8 nm, along c, 293 K)."], "structure": {"cell": {"a": 9.932, "b": 5.434, "c": 5.202}, "sites": [["Cd", "4a", 0.1521, 0.101, 0], ["P", "4a", 0.0065, 0.7259, 0.1488], ["P", "4a", 0.1201, 0.441, 0.3456]], "relaxed_in": "r²SCAN", "starting_structure": "a measured one from the Crystallography Open Database"}, "ground_state": {"method": "r²SCAN", "program": "dft", "energy_above_hull_meV_per_atom": 0, "magnetic_order": "none"}, "notes_on_the_results": {"notes": ["Miller's ratio is the powder's d over the cube of the mean linear susceptibility. The run bounds its own numerical error at 1.13 pm/V in an entry of d."]}, "run_times": {"this_property": ["r²SCAN DFPT Raman tensors and χ⁽²⁾ with their ground state (12 atoms, 75 k-points, 600-point k-mesh for the field's response in a reduced basis): 40 min on 16 vCPUs (AMD EPYC)."]}}